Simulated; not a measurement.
{"formula": "La2Sb", "space_group": "I4/mmm", "property": "a calculation that gave no result", "of": {"calculation": "a core-hole calculation", "settings": {"element": "La"}}, "method": {"name": "a core-hole calculation in r²SCAN, for the crystal as relaxed in r²SCAN+rVV10", "program": "VASP 6.6.1"}, "caution": "The crystal's structure or ground state is in some doubt; see the notes after the results.", "structure": {"cell": {"a": 4.602, "c": 18.406}, "sites": [["La", "4c", 0, 0.5, 0], ["La", "4e", 0, 0, 0.1813], ["Sb", "4e", 0, 0, 0.3637]], "relaxed_in": "r²SCAN+rVV10", "starting_structure": "a measured one from the Crystallography Open Database"}, "ground_state": {"method": "r²SCAN+rVV10", "program": "our DFT code", "energy_above_hull_meV_per_atom": 0, "magnetic_order": "ferromagnetic", "kind_of_order_is_decided_in_this_method": false}, "notes_on_the_results": {"notes": ["The electrons did not reach self-consistency.", "The remaining notes are on the crystal's structure and ground state.", "The magnetic order is undecided, since the lowest states are too close to rank with confidence. DFT often gives a metal weak moments that the real one lacks, so this one's may not be real."]}, "run_times": {"this_calculation": ["VASP, r²SCAN ground state with its core levels (6 atoms, 512 k-points, spin-polarised): 39 min on 16 vCPUs (AMD EPYC).", "VASP, r²SCAN ΔSCF core-level binding energy from a ground state and a core-hole run (54 atoms, 16 k-points, spin-polarised): 7.0 h on 16 vCPUs (AMD EPYC).", "VASP, r²SCAN ΔSCF core-level binding energy from a ground state and a core-hole run, with its SCF unconverged (54 atoms, 16 k-points, spin-polarised): 11 h on 16 vCPUs (Intel Xeon).", "Together these used 291 vCPU-hours."]}}